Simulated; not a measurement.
{"material": "Pm-3m FeRh(110) on Im-3m Fe(110)", "family": "joints between two conductors", "design": {"substrate": "Fe", "film": "FeRh", "fit": 1}, "method": "One abrupt interface between two stoichiometric slabs in vacuum, at 0 K, with the film strained to the substrate. Indices are on the axes of each space group's standard setting. Each crystal was relaxed beforehand in r²SCAN+rVV10 in VASP. The learned potential PET-MAD ranked its faces and endings, and with D3 chose the arrangement, and but for magnetic metals and some other magnets set the film's thinning and inner displacements and each slab's far face, which DFT holds as they are. r²SCAN+rVV10 in our DFT code (PAW, 480 eV, dipole correction) relaxed up to 6 Å on each side of the interface, and the same atoms of each slab alone, for up to three pairs of endings. The values are those of the pair with the highest work of separation less the cost of its two cuts, which is the potential's less what the bare slabs gain in DFT.", "check_against_measurements": {"summary": "The works were compared with published values for 30 pairs. The 6 pairs of solid elements, whose values rest on estimated surface energies, were 0.27 J/m² off (root mean square), but the 24 of a metal on a carbide, nitride or boride, mostly measured as liquid drops and then raised by 28% (the median by which the solid metals' calculated surface energies exceed their liquids' measured surface tensions), were 1.3 J/m² too high on average, and their differences hardly beat predicting none (1.15 against 1.26 J/m²). The work functions of 41 faces, nearly all of elements, were 0.31 eV off, and 0.11 eV too low on average. Works between other compounds, and the distance, are unchecked. About a fifth of the library was added after this comparison: most of its magnets, ordered alloys and semimetals, every crystal of over 24 atoms, and those with Pr, Nd or a noble gas.", "properties": {"work of separation": {"bar": "missed, with an error in a change of 1.18 J/m², against a bar of 0.45 and 1.44 for predicting no change", "least_change_taken_as_resolved": "1.45 J/m²"}, "contact potential": {"bar": "missed, with an error in a change of 0.41 eV, against a bar of 0.30 and 0.82 for predicting no change", "least_change_taken_as_resolved": "0.45 eV"}}}, "warnings": ["r²SCAN often makes a magnetic metal's moments too large, as it may FeRh's.", "Only one relative direction of the two magnets' spins was tried, with their net moments parallel.", "Nothing tests how far the two crystals would react in time, or whether this interface could be grown. Other faces, endings or oxygen contents can give very different values."], "substrate": {"formula": "Fe", "space_group": "Im-3m", "lattice_lengths_A": [2.855, 2.855, 2.855], "face": "(110)", "cells_in_the_ending": 1, "outer_planes_before_relaxing": "Fe, Fe at 2.0 Å", "bare_work_function_eV": 5.02}, "film": {"formula": "FeRh", "space_group": "Pm-3m", "lattice_lengths_A": [2.984, 2.984, 2.984], "face": "(110)", "cells_in_the_ending": 1, "outer_planes_before_relaxing": "FeRh, FeRh at 2.1 Å", "on_the_relaxed_bare_face": "each element's outermost atom lies at a depth of 0.0 Å for Fe and 0.2 Å for Rh", "note": "The lattice lengths are the unstrained crystal's, and the bare levels the strained film's.", "bare_work_function_eV": 5.04}, "fit": "1 cell of FeRh(110) on 2 of Fe(110), with [001] along [001], in 11.5 Å² and 24 atoms; the film is strained by −4.3% and −4.3% in the plane and +4.8% along its normal", "values": {"work_of_separation_J_per_m2": 5.5, "shortest_distance_across_A": 2.5, "contact_potential_eV": 0.02}, "standard_errors": {}, "definitions": {"work_of_separation_J_per_m2": "The energy to part the interface into two relaxed slabs, with the film still strained.", "shortest_distance_across_A": "The shortest distance between an atom of the substrate and one of the film.", "contact_potential_eV": "The film's work function less the substrate's, on the bare faces that join."}, "search": ["the learned potential PET-MAD, with D3's dispersion, relaxed 32 placings, and has a work of separation of 6.37 J/m² for this one", "FeRh ends, before relaxing and in one cell of its face, in FeRh, FeRh at 2.1 Å", "the potential has no spin, and was given Cr in place of Fe and V in place of Fe", "in the search, ferromagnetic Fe kept its bulk's structure throughout", "in the search, magnetic FeRh kept its bulk's structure throughout"], "other_endings": [], "bonding": "shortest distance across 2.50 Å (Fe–Fe, the film's atom first); contacts within 1.17 times their covalent radii and 0.7 Å of both atoms' shortest: Fe–Fe 34.7 per nm² at 2.50–2.89 Å, Rh–Fe 34.7 per nm² at 2.58–2.93 Å", "magnetism": ["bulk FeRh is ferromagnetic, with 3.4 µB on Fe and 1.1 µB on Rh and 4.4 µB for each formula unit, which came lowest from 4 collinear starts in VASP's r²SCAN before it was relaxed, by 55 meV for each magnetic atom; longer and non-collinear orders weren't tried, and the real crystal's may differ", "in our DFT code's spheres, which differ from VASP's, its magnetic atoms nearest the interface have 3.2 µB on Fe, against 3.4 µB on Fe at the bare face; inside the slab they have 3.4 µB on Fe", "with spins started as in the bulk, the joined cell has 58.0 µB, and its parts 58.4"], "moments_of_the_structures_atoms_bohr_magnetons": [2.95, 2.78, 2.77, 2.77, 2.76, 2.96, 2.95, 2.77, 2.78, 2.79, 2.8, 2.75, 3.39, 0.97, 3.36, 1.07, 3.35, 1.07, 3.34, 1.08, 3.36, 1.07, 3.24, 1.02], "structure": {"cell_A": [[1.648, 2.331, 0.0], [-3.297, 2.331, 0.0], [0.0, 0.0, 38.4]], "symbols": "Fe Fe Fe Fe Fe Fe Fe Fe Fe Fe Fe Fe Fe Rh Fe Rh Fe Rh Fe Rh Fe Rh Fe Rh", "substrate_atoms": 12, "positions_from_the_learned_potential_A": [[0.82, 1.17, 7.57], [0.0, 0.0, 9.59], [-2.47, 3.5, 11.61], [0.0, 0.0, 13.63], [-2.47, 3.5, 15.65], [0.0, 0.0, 17.67], [-0.0, 3.5, 7.57], [-0.82, 2.33, 9.59], [-0.0, 3.5, 11.61], [-0.82, 2.33, 13.63], [-0.0, 3.5, 15.65], [-0.82, 2.33, 17.67], [1.64, 2.33, 30.83], [-0.83, 2.33, 30.83], [-0.0, 3.5, 28.62], [0.82, 1.17, 28.62], [1.64, 2.33, 26.4], [-0.83, 2.33, 26.4], [-0.0, 3.5, 24.19], [0.82, 1.17, 24.19], [1.64, 2.33, 21.98], [-0.83, 2.33, 21.98], [-0.0, 3.5, 19.77], [0.82, 1.17, 19.77]], "relaxed_positions_A": [[0.82, 1.17, 7.57], [0.0, 0.0, 9.59], [-2.47, 3.5, 11.61], [-0.0, 0.0, 13.63], [-2.47, 3.5, 15.64], [-0.0, 0.0, 17.66], [0.0, 3.5, 7.57], [-0.82, 2.33, 9.59], [0.0, 3.5, 11.61], [-0.82, 2.33, 13.63], [-0.0, 3.5, 15.66], [-0.82, 2.33, 17.68], [1.65, 2.33, 30.73], [-0.83, 2.33, 30.73], [-0.0, 3.5, 28.52], [0.82, 1.17, 28.52], [1.65, 2.33, 26.31], [-0.83, 2.33, 26.31], [-0.0, 3.5, 24.13], [0.82, 1.17, 24.13], [1.65, 2.33, 21.96], [-0.83, 2.33, 21.95], [-0.0, 3.5, 19.73], [0.82, 1.17, 19.81]], "largest_force_eV_per_A": 0.05}, "notes_on_the_results": {"warnings": ["Real FeRh is ferromagnetic only above about 370 K, and an antiferromagnet below that (Barton et al., Sci. Rep. 7, 44397)."]}, "run_times": ["structure search with the learned potential PET-MAD and D3 (24 atoms): 42 s on 16 vCPUs (AMD EPYC).", "r²SCAN+rVV10 relaxation of a slab in our DFT code, 3 runs (12 to 24 atoms): 24 to 185 s each on 16 vCPUs (AMD EPYC, Intel Xeon).", "r²SCAN+rVV10 single point of a slab in our DFT code, 3 runs (12 to 24 atoms): 23 to 196 s each on 16 vCPUs (AMD EPYC, Intel Xeon)."]}